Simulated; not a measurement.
{"property": "formation energy and charge levels of a defect in a 2D semiconductor or insulator", "host": "monolayer SnS (puckered)", "formula": "SnS", "defect": "an adatom of Cu", "symbol": "Cu_ad", "series": ["Adatoms on monolayer SnS, with what is put in changing", "Monolayers with Cu as an adatom, with the host changing"], "method": "Plane-wave PAW DFT in our DFT code, on a free-standing monolayer that repeats only in its plane, with no symmetry and no vibrations. r²SCAN+rVV10 made 91 rough relaxations in a cell of 48 sites at one k-point, from different sites, remade bonds, random moves and net spins, and from the lowest neutral shapes among 120 relaxations in a learned potential. The search had no starts from the learned potential PET-MAD. In 3,051 other cases its starts gave a neutral form over 0.1 eV (4% of a typical gap) below the other first starts' in 1.0%, and such a form of another defect in 2.4%. That test covered only neutral states. r²SCAN+rVV10 relaxed the lowest few at each charge in the main cell of 100 sites at Γ, and HSE06, which has no dispersion here, relaxed the lowest few of those, and each charge's shape at the next. r²SCAN+rVV10 also tried HSE06's lowest. rev-vdW-DF2 relaxed only r²SCAN+rVV10's lowest, or failing that HSE06's. Each of these three functionals has its own lattice, which is held. Forces were brought under 0.025 eV/Å. The charges from −2 to +2 were tried. The screened hybrid is a single point on HSE06's structure. It is r²SCAN with a share of exact exchange that follows the sheet's calculated screening, from 10% at short range to 100% at long range. Spin–orbit coupling is only in the values that name it, which are single points with any moment along the normal. Each listed charge's lowest state in the main cell was tested by our DFT code's search for lower electronic states. A charged cell is corrected to a lone defect by our own form of the dielectric-slab correction (after Komsa and others, Phys. Rev. X 4, 031044), with r²SCAN+rVV10's static polarisabilities and the far atoms' potentials.", "lab_check_and_known_error": "This kind missed its lab check for levels, sites and ionisation energies, and passed it for the type of doping. The levels were measured by tunnelling in Mo and W dichalcogenides on substrates, while these sheets are free, and are themselves uncertain by 0.1 to 0.35 eV. With spin–orbit shifts added, HSE06's one-electron levels missed 21 measured depths by 0.30 eV on average (14% of the gap, against a mark of 10%), mostly by being shallower, and ordered 87% of clearly different pairs rightly. Its charge transition levels missed 12 by 0.29 eV (15%), the screened hybrid's by 0.27 (14%), and both ordered only 55% rightly. HSE06 had the measured type of doping in 24 of 26 cases, and the site, shape or spin in 10 of 14, some of them measured on thicker crystals, and two hosts' ionisation energies missed by 3% on average. Before doubtful measurements were set aside those were 25 of 29, 10 of 15 and, for three hosts, 6%. No formation energy was checked against a measurement. In r²SCAN+rVV10, and mostly in Mo and W dichalcogenides, a cell about twice as large moved formation energies and levels by 0.02 eV on average (under 1% of the mean energy or gap), though a shallow carrier's can move by 0.2. In that functional VASP repeated 49 formation energies to 0.02 eV on average (0.7% of their mean size), and 99 levels to under 0.01 eV (0.3% of the gap). In 59 cases from across this kind, a search with three times the starts found an HSE06 state that was over 0.1 eV lower (4% of a typical gap) at 10 of 195 charges, by up to 0.85 eV, though at none in a Mo or W dichalcogenide.", "definitions": "A defect counts as named while its guests stay near their sites and no other atom leaves its own by most of a bond. Other defects of the same atoms, such as swaps, weren't searched in full. Charge transition levels are thermodynamic, between the lowest shapes and spins found at each charge, and include the weakly screened energy of charging a sheet in vacuum. Of the band gaps, only the screened hybrid's and G₀W₀'s have that energy too, so a level just beyond another method's edge (a negative depth) can be inside a free sheet's gap. The screened hybrid's depths can be a few tenths of an eV too large, as its gap is mostly wider than G₀W₀'s and lacks spin–orbit coupling. A substrate or a dielectric would narrow the gap, and make donors and acceptors shallower. A carrier spreads over the cell if its mean weight on the outer half of the atoms is over 60% of that on all. A charge that is only such a carrier isn't counted, and a method that doesn't hold a charge has no value for its levels. A defect that is positive at mid-gap acts as a donor, and one that is negative as an acceptor, while a neutral one may still be a deep trap. There two charges are given where a level lies within 0.1 eV, and a neutral defect's spread carrier counts as given up. The screening length is 2π times the in-plane polarisability. One-electron levels are Kohn–Sham eigenvalues above that method's valence band, aligned by the far atoms with no charge correction. They're among the ten bands on either side of the last filled one, less those that spread over the cell. Without spin or spin–orbit coupling each holds two electrons. HSE06's solid reservoirs have r²SCAN+rVV10's cells, which are scaled to its own minimum unless they hold layers, chains or molecules. In a limit that is rich in one of the host's elements, the monolayer sets the other's, and no further compound is considered. A method in which the monolayer is unstable against its elements has no such limits. Heights count from the bent sheet, and nearest atoms are in Å from the defect's middle, with z along the normal. Moments are Hirshfeld's. A small v is a vacancy.", "notes": ["In HSE06 and r²SCAN+rVV10 neutral Cu_ad is metastable, since the same atoms are lower as another defect, which is described at the end. No barrier between them was calculated, and no other neutral value is of that form.", "Cu_ad(0) ended with another shape in rev-vdW-DF2 than it started with.", "Cu_ad(-1) is counted, in r²SCAN+rVV10 and the runs that start from it, with another shape. There: One Cu lies 0.63 Å beyond the sheet's outer plane of atoms, with 1 S at 2.15 Å and 2 Sn at 2.52 Å. Of the host's atoms, these have drawn apart: S–Sn from 2.67 to 3.20 Å and S–Sn from 2.67 to 3.21 Å. The sheet bends by 0.7 Å across the cell.", "Cu_ad(-1) bends or strains the whole cell, so its energy depends on the cell's size.", "At the charge +2, r²SCAN+rVV10 didn't hold a further hole at the defect.", "At the charge -2, r²SCAN+rVV10 didn't hold a further electron at the defect."], "host_values": {"lattice_constants_Å": {"HSE06": [3.965, 4.439], "r²SCAN+rVV10": [3.959, 4.353], "rev-vdW-DF2": [4.053, 4.243]}, "bonds_in_HSE06_Å": {"Sn–S": [2.57, 2.66]}, "band_gap_eV": {"HSE06": 2.23, "screened hybrid": 3.08, "r²SCAN+rVV10": 1.87, "rev-vdW-DF2": 1.51, "r²SCAN+rVV10 with spin–orbit coupling": 1.79, "G₀W₀ from r²SCAN, on HSE06's structure": 3.07}, "valence_band_from_the_vacuum_eV": {"HSE06": -5.21, "screened hybrid": -5.67, "r²SCAN+rVV10": -4.95, "rev-vdW-DF2": -4.79, "r²SCAN+rVV10 with spin–orbit coupling": -4.96}, "static_screening_length_in_r²SCAN+rVV10_Å": 79.6, "carriers_trapped_by_the_perfect_sheet": {"about": "In the same cells and methods, the sheet with no defect was searched for a pair of holes or of electrons that traps itself, from joined atoms and broken bonds, and in HSE06 for a single carrier, from a few distortions. A positive depth means that they are lower trapped than in the band, and a negative one that the state is metastable. No barrier to trapping was calculated, and none of this was checked against a measurement.", "states": [{"carriers": "an electron", "structure_in_HSE06": "Of the host's atoms, these have drawn together: S–Sn from 3.37 to 2.67 Å. Of the host's atoms, these have drawn apart: S–Sn from 2.66 to 3.12 Å, S–Sn from 2.66 to 3.15 Å and S–Sn from 2.66 to 3.26 Å. The sheet bends by 0.3 Å across the cell. The largest moment is 0.31 μB, on Sn.", "transition": "(0/-1)", "below_the_conduction_band_eV": {"HSE06": -0.44, "screened hybrid": -0.01}}, {"carriers": "two electrons", "structure_in_HSE06": "Of the host's atoms, these have drawn together: S–Sn from 3.37 to 2.61 Å, S–Sn from 3.37 to 2.69 Å, S–Sn from 3.37 to 2.75 Å and Sn–Sn from 4.16 to 3.01 Å. Of the host's atoms, these have drawn apart: S–Sn from 2.66 to 3.18 Å, S–Sn from 2.66 to 3.24 Å and S–Sn from 2.66 to 3.52 Å. The sheet bends by 0.4 Å across the cell.", "transition": "(0/-2)", "below_the_conduction_band_eV": {"HSE06": -0.16, "screened hybrid": 0.28, "r²SCAN+rVV10": -0.3}}, {"carriers": "a hole", "structure_in_HSE06": "No bond is made or broken. The sheet bends by 0.2 Å across the cell. The largest moment is 0.32 μB, on Sn.", "transition": "(+1/0)", "above_the_valence_band_eV": {"HSE06": -0.15, "screened hybrid": 0.23}}, {"carriers": "two holes", "structure_in_HSE06": "Of the host's atoms, these have drawn together: S–Sn from 3.37 to 2.60 Å (×2). Of the host's atoms, these have drawn apart: S–Sn from 2.66 to 3.47 Å (×2). The sheet bends by 0.5 Å across the cell.", "transition": "(+2/0)", "above_the_valence_band_eV": {"HSE06": -0.08, "screened hybrid": 0.26, "r²SCAN+rVV10": -0.36}}]}, "formation_energy_eV_per_formula_unit": {"HSE06": -0.82, "r²SCAN+rVV10": -0.77, "rev-vdW-DF2": -0.83}}, "formation_energy_when_neutral_eV": {"caution": "Some of these results are doubtful; see the notes after them.", "from fcc Cu": {"HSE06": 1.47, "r²SCAN+rVV10": 1.81, "rev-vdW-DF2": 1.75}, "notes_on_the_results": {"caution": ["In HSE06 the neutral adatom has moved one of the sheet's atoms 1.2 Å off its site, so this isn't a plain adatom's value. In rev-vdW-DF2 a carrier spreads over the cell, unlike in HSE06. At the charge 0 the same atoms were 0.3 eV lower as another defect, in HSE06, which isn't counted."]}}, "energy_released_as_the_free_neutral_atom_joins_the_sheet_eV": {"HSE06": 1.61, "r²SCAN+rVV10": 2.33, "rev-vdW-DF2": 1.85}, "charge_with_the_Fermi_level_at_mid_gap": {"HSE06": "+1", "screened hybrid": "+1", "r²SCAN+rVV10": "+1", "rev-vdW-DF2": "+1"}, "charges_stable_within_the_gap": {"HSE06": [1, 0, -1], "screened hybrid": [1, 0, -1]}, "charge_transition_levels": [{"transition": "(+1/0)", "caution": "Some of these results are doubtful; see the notes after them.", "from_the_vacuum_eV": {"HSE06": -3.6, "screened hybrid": -3.7, "r²SCAN+rVV10": -3.61, "rev-vdW-DF2": -3.51, "r²SCAN+rVV10 with spin–orbit coupling": -3.63}, "above_the_valence_band_eV": {"HSE06": 1.61, "screened hybrid": 1.97, "r²SCAN+rVV10": 1.35, "rev-vdW-DF2": 1.28, "r²SCAN+rVV10 with spin–orbit coupling": 1.33}, "below_the_conduction_band_eV": {"HSE06": 0.62, "screened hybrid": 1.11, "r²SCAN+rVV10": 0.52, "rev-vdW-DF2": 0.23, "r²SCAN+rVV10 with spin–orbit coupling": 0.46}, "notes_on_the_results": {"caution": ["In HSE06 the neutral adatom has moved one of the sheet's atoms 1.2 Å off its site, so this isn't a plain adatom's value. In rev-vdW-DF2 a carrier spreads over the cell, unlike in HSE06. At the charge 0 the same atoms were 0.3 eV lower as another defect, in HSE06, which isn't counted."]}}, {"transition": "(0/-1)", "caution": "Some of these results are doubtful; see the notes after them.", "from_the_vacuum_eV": {"HSE06": -3.51, "screened hybrid": -3.54, "r²SCAN+rVV10": -3.47, "rev-vdW-DF2": -3.45, "r²SCAN+rVV10 with spin–orbit coupling": -3.49}, "above_the_valence_band_eV": {"HSE06": 1.71, "screened hybrid": 2.13, "r²SCAN+rVV10": 1.48, "rev-vdW-DF2": 1.34, "r²SCAN+rVV10 with spin–orbit coupling": 1.47}, "below_the_conduction_band_eV": {"HSE06": 0.53, "screened hybrid": 0.95, "r²SCAN+rVV10": 0.39, "rev-vdW-DF2": 0.17, "r²SCAN+rVV10 with spin–orbit coupling": 0.31}, "notes_on_the_results": {"caution": ["In HSE06 the neutral adatom has moved one of the sheet's atoms 1.2 Å off its site, so this isn't a plain adatom's value. In rev-vdW-DF2 a carrier spreads over the cell, unlike in HSE06. At the charge -1, r²SCAN+rVV10 has another shape or spin than HSE06, and rev-vdW-DF2 starts from that. At the charge 0 the same atoms were 0.3 eV lower as another defect, in HSE06, which isn't counted. At the charge -1 the same atoms were 0.6 eV lower as another defect, in r²SCAN+rVV10's rough search, which isn't counted."]}}], "agreement_of_the_methods": "HSE06, r²SCAN+rVV10 and rev-vdW-DF2 agree on the sign of the formation energy from the elements, and span 0.34 eV, or 19% of the largest. HSE06, screened hybrid, r²SCAN+rVV10 and rev-vdW-DF2 agree on its charge at mid-gap. From the vacuum, the 4 functionals' (+1/0) levels span 0.19 eV, or 9% of HSE06's gap. From the vacuum, the 4 functionals' (0/-1) levels span 0.09 eV, or 4% of HSE06's gap.", "states": [{"charge": 1, "method": "HSE06", "net_spin_μB": 0, "structure": "One Sn lies 0.05 Å outwards and 1.10 Å sideways from a site of Sn, with 3 S at 2.53 and 2.67 (×2) Å and 1 Cu at 2.73 Å. From it, that site's other neighbours are 2 S at 3.67 Å. One Cu lies 0.01 Å beyond the sheet's outer plane of atoms, bridging two atoms, with 2 S at 2.18 Å and 2 Sn at 2.73 and 2.98 Å. The sheet bends by 0.2 Å across the cell.", "Bader_charges_e": ["Sn +1.03", "Cu +0.36"], "one_electron_levels_in_the_gap_eV": {"HSE06": [], "r²SCAN+rVV10 with spin–orbit coupling": []}, "charge_correction_eV": 0.52, "nearest_atoms": ["Sn 0.00 1.36 1.58", "Cu 0.00 -1.36 1.58", "S 2.15 -1.60 1.27", "S -2.15 -1.60 1.27", "S 0.00 0.90 -0.92", "S -1.91 3.15 1.09", "S 1.92 3.15 1.09", "Sn 0.00 -4.34 1.56", "S 0.00 -3.73 -0.94", "Sn -2.01 -1.99 -1.27", "Sn 2.01 -1.99 -1.27", "Sn 0.00 5.10 1.40", "Sn 2.02 2.58 -1.45", "Sn -2.02 2.58 -1.44"]}, {"charge": 0, "method": "HSE06", "net_spin_μB": 1, "structure": "One Sn lies 0.26 Å outwards and 1.18 Å sideways from a site of Sn, with 2 S at 2.56 and 2.64 Å, 1 Cu at 2.84 Å and 1 Sn at 3.17 Å. From it, that site's other neighbours are 2 S at 3.41 and 4.09 Å. One Cu lies 1.43 Å from the sheet's middle plane, bridging two atoms, with 2 S at 2.17 and 2.19 Å and 2 Sn at 2.84 and 2.92 Å. The sheet bends by 0.3 Å across the cell.", "largest_moments_μB": ["Sn 0.39", "Sn 0.24", "S 0.06"], "Bader_charges_e": ["Sn +0.72", "Cu +0.36"], "one_electron_levels_in_the_gap_eV": {"HSE06": ["0.99: up, filled, 70% on Sn, 29% on S", "1.92: down, empty, 70% on Sn, 29% on S"], "r²SCAN+rVV10 with spin–orbit coupling": ["0.86: filled", "1.52: empty"]}, "nearest_atoms": ["Sn 0.48 1.22 1.98", "Cu -0.23 -1.52 1.71", "S -0.11 0.90 -0.49", "S -2.38 -1.65 1.46", "S 1.92 -1.83 1.44", "S 1.68 3.42 1.15", "Sn -0.25 -4.44 1.63", "Sn 3.50 0.28 1.80", "S -0.26 -3.75 -0.84", "S -2.21 3.21 1.36", "Sn -2.24 -1.93 -1.09", "Sn 1.75 -2.02 -1.12", "Sn 1.75 2.55 -1.32", "Sn -2.14 2.54 -1.11", "Sn -4.18 0.30 1.77"], "next_states_found": [{"higher_by_eV": {"HSE06": 0.16}, "net_spin_μB": 1, "structure": "One Cu lies 0.02 Å beyond the sheet's outer plane of atoms, bridging two atoms, with 2 S at 2.18 Å and 2 Sn at 2.74 and 2.83 Å. Of the host's atoms, these have drawn together: S–Sn from 3.37 to 2.80 Å (×2). Of the host's atoms, these have drawn apart: S–Sn from 2.66 to 3.59 Å (×2). The sheet bends by 0.2 Å across the cell."}, {"higher_by_eV": {"HSE06": 0.22}, "net_spin_μB": 1, "structure": "One Cu lies 0.88 Å beyond the sheet's outer plane of atoms, with 1 S at 2.19 Å and 2 Sn at 2.61 Å. The sheet bends by 0.3 Å across the cell."}]}, {"charge": -1, "method": "HSE06", "net_spin_μB": 0, "structure": "One Sn lies 0.46 Å outwards and 1.31 Å sideways from a site of Sn, with 2 S at 2.62 and 2.67 Å, 1 Cu at 2.91 Å and 1 Sn at 2.94 Å. From it, that site's other neighbours are 2 S at 3.43 and 4.32 Å. One Cu lies 1.40 Å from the sheet's middle plane, bridging two atoms, with 2 S at 2.19 Å and 2 Sn at 2.91 and 2.98 Å. Of the host's atoms, these have drawn apart: S–Sn from 2.66 to 3.47 Å. The sheet bends by 0.6 Å across the cell.", "Bader_charges_e": ["Sn +0.51", "Cu +0.37"], "one_electron_levels_in_the_gap_eV": {"HSE06": ["1.14: filled, 76% on Sn, 22% on S"], "r²SCAN+rVV10 with spin–orbit coupling": ["0.55 (×2): filled"]}, "charge_correction_eV": 0.51, "nearest_atoms": ["Sn 0.59 1.23 2.38", "Cu -0.30 -1.49 1.85", "S -0.10 0.82 -0.12", "S -2.46 -1.73 1.59", "S 1.85 -1.88 1.70", "S 1.62 3.44 1.31", "Sn 3.36 0.29 2.18", "Sn -0.29 -4.47 1.74", "S -0.28 -3.73 -0.71", "Sn 1.73 -1.94 -0.87", "Sn -2.25 -1.93 -0.95", "S -2.29 3.23 1.49", "Sn -2.10 2.43 -0.91", "Sn 1.70 2.41 -1.09", "Sn -4.22 0.22 1.91"], "next_states_found": [{"higher_by_eV": {"HSE06": 0.01}, "net_spin_μB": 0, "structure": "One Cu lies 0.67 Å beyond the sheet's outer plane of atoms, with 1 S at 2.18 Å and 2 Sn at 2.57 Å. Of the host's atoms, these have drawn apart: S–Sn from 2.66 to 3.25 Å and S–Sn from 2.66 to 3.26 Å. The sheet bends by 0.8 Å across the cell."}]}], "lowest_neutral_shapes_of_the_search": [{"method": "r²SCAN+rVV10, roughly, in the small cell", "above_the_lowest_eV": 0.0, "net_spin_μB": 1, "structure": "One Cu lies 0.92 Å beyond the sheet's outer plane of atoms, with 1 S at 2.16 Å and 2 Sn at 2.58 Å."}, {"method": "r²SCAN+rVV10, roughly, in the small cell", "above_the_lowest_eV": 0.11, "net_spin_μB": 1, "structure": "One Cu lies 0.66 Å beyond the sheet's outer plane of atoms, in a hollow, with 2 S at 2.27 Å and 2 Sn at 2.51 and 2.60 Å."}], "the_same_neutral_atoms_as_another_defect": {"lower_by_eV": {"HSE06": 0.28, "r²SCAN+rVV10": 0.44}, "method": "HSE06", "net_spin_μB": 1, "structure": "One Sn lies 0.93 Å beyond the sheet's outer plane of atoms, in a hollow, with 2 S at 2.64 Å and 1 Cu at 2.65 Å. One Cu lies 0.65 Å inwards and 0.68 Å sideways from a site of Sn, with 3 S at 2.31 and 2.33 (×2) Å and 1 Sn at 2.65 Å."}, "run_times": ["r²SCAN+rVV10 single point in our DFT code (48 atoms): 20 s on 4 vCPUs (AMD EPYC).", "r²SCAN+rVV10 rough relaxations of the search, up to eight in turn, in our DFT code, 16 runs (49 atoms): 78 to 7,400 s each on 4 vCPUs (AMD EPYC 9755).", "relaxations with a learned potential, and not DFT (49 atoms): 3 s on one shared H100.", "r²SCAN+rVV10 single point in our DFT code, 5 runs (100 to 101 atoms): 27 to 136 s each on 16 vCPUs (AMD EPYC, AMD EPYC 9755, Intel Xeon 6975P-C).", "r²SCAN+rVV10 relaxation in our DFT code, 11 runs (101 atoms): 155 to 576 s each on 16 vCPUs (AMD EPYC 9755).", "HSE06 single point in our DFT code (100 atoms): 14 s on one H100.", "HSE06 relaxation in our DFT code, 11 runs (101 atoms): 13 to 26 s each on one H100.", "r²SCAN+rVV10 search for a lower electronic state in our DFT code, 4 runs (101 atoms): 298 to 462 s each on 16 vCPUs (AMD EPYC 9755).", "HSE06 search for a lower electronic state in our DFT code, 5 runs (101 atoms): 30 to 42 s each on one H100.", "screened hybrid single point in our DFT code (100 atoms): 29 s on one H100.", "screened hybrid single point with a search for a lower electronic state in our DFT code, 3 runs (101 atoms): 39 to 88 s each on one H100.", "rev-vdW-DF2 single point in our DFT code (100 atoms): 29 s on 16 vCPUs (AMD EPYC).", "rev-vdW-DF2 relaxation with a search for a lower electronic state in our DFT code, 3 runs (101 atoms): 150 to 355 s each on 16 vCPUs (AMD EPYC 9755, Intel Xeon 6975P-C).", "r²SCAN+rVV10 spin–orbit single point in our DFT code (100 atoms): 15 s on one H200.", "r²SCAN+rVV10 spin–orbit single point with a search for a lower electronic state in our DFT code, 3 runs (101 atoms): 16 to 27 s each on one H100."]}